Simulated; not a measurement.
{"formula": "AmSb3O9", "space_group": "Cmcm", "property": "refractive index and optical absorption", "method": {"name": "r²SCAN by independent particles, moved to HSE06's gap, without excitons, local fields, phonons or spin–orbit coupling", "program": "dft", "known_error": "In our test on PbTe, whose gap spin–orbit coupling nearly closes, this method falsely made it a solar cell of 28% efficiency."}, "notes": ["Spin–orbit coupling, which is left out, splits a partly filled f shell, and may change the gap and this spectrum markedly.", "The onsets share the error of HSE06's gap. We have no test on such magnets, and in our tests on four magnetic dioxides of actinides HSE06 missed the measured gap by 0.3 eV on average.", "Coordinates of k are in the reciprocal axes of the conventional cell.", "The remaining notes are on the crystal's structure and ground state.", "Nearly all the compounds of Am from which the hull is built are copies of like elements' compounds, so a missing competing phase is likelier than usual.", "A partly filled 5f shell has several states in r²SCAN, and a calculation can end in one that is up to 0.1 eV per atom above the lowest, with another gap and another ranking of the magnetic orders. In our tests against measurement, r²SCAN bound trivalent americium too weakly, by about 0.8 eV for each Am atom, and tetravalent by 0.4. So it can make americium divalent where it really isn't.", "The ground state's moments on americium are the spins alone, without the orbital moments that spin–orbit coupling brings. In trivalent americium, the usual kind, the orbital moment cancels the spin, so americium may really have no moment.", "r²SCAN puts the filled 5f levels of americium too high and the empty ones too low, so the real gap may be much wider than r²SCAN's, as it was by 1.5 to 2 eV in our tests of three dioxides.", "The ground state's two gaps alone don't show whether spin–orbit coupling has inverted the bands.", "With spin–orbit coupling a gap in r²SCAN is usually too narrow, unless the bands are inverted, so it needn't be nearer the real one than the gap without.", "r²SCAN can choose the wrong magnetic order, or give one to a crystal that really has none."], "caution": "Some of these results are doubtful; see the notes after them.", "structure": {"cell": {"a": 6.547, "b": 8.847, "c": 11.663}, "sites": [["Am", "4c", 0, 0.2571, 0.25], ["Sb", "4a", 0, 0, 0], ["Sb", "8f", 0, 0.3768, 0.5923], ["O", "4c", 0, 0.554, 0.25], ["O", "8f", 0, 0.1622, 0.6177], ["O", "8f", 0, 0.3957, 0.0751], ["O", "16h", 0.1951, 0.1147, 0.0996]], "relaxed_in": "r²SCAN", "starting_structure": "a guess, made by putting other elements into another crystal's structure, with its cell estimated from like compounds, by learned potentials and a fit to DFT's volumes"}, "values": {"refractive_index_at_long_wavelengths": 1.9, "electronic_permittivity": 3.59, "refractive_index_at_589_nm": 1.93, "refractive_index_at_589_nm_by_polarisation": {"along a": 1.88, "along b": 1.93, "along c": 1.98}, "birefringence_at_long_wavelengths": 0.089, "birefringence_at_589_nm": 0.101, "abbe_number": 30, "onset_of_direct_absorption_at_1_per_μm_eV": 3.02, "onset_above_band_gap_eV": 0.02, "onset_of_direct_absorption_at_10_per_μm_eV": 5.73, "direct_absorption_at_589_nm_per_μm": 0, "efficiency_of_an_ideal_solar_cell_0.5_μm_thick_by_direct_absorption_percent": 3.1}, "ground_state": {"method": "r²SCAN", "program": "dft", "energy_above_hull_meV_per_atom": 0, "magnetic_order": "ferromagnetic", "kind_of_order_is_decided_in_this_method": false}, "notes_on_the_results": {"notes": ["Spin–orbit coupling takes much of r²SCAN's gap, so this spectrum, which lacks it, may be far from the real one.", "Every transition is moved up by 2.33 eV, which makes the least direct gap 3.00 eV, as in HSE06. That is also its band gap.", "The transition across r²SCAN's least direct gap, at the zone-boundary point k = (0, 1, 0), is weak: its Kane energy 2|p|²/m is 0.02 eV, as a mean over polarisations (0.04 along a, 0.00 along b and 0.03 along c). That is summed over the 2 transitions within about 0.03 eV of the lowest. No transition at that point up to 3.0 eV higher has a mean Kane energy of 1 eV.", "Some polarisation reaches 1 per μm at 3.00 eV, and at 3.11 eV all of them do, a spread of 0.10 eV. By axis, it is first reached at 3.01 eV along a, 3.11 eV along b and 3.00 eV along c.", "Up to 10 eV, the mean ε₂, smoothed by 0.1 eV, has peaks of 0.50 at 3.2 eV, 2.8 at 8.2 eV and 3.0 at 9.6 eV.", "Sunlight (AM1.5G) offers 1.9 mA/cm² above the band gap of 3.00 eV, of which a film 500 nm thick on a mirror, with no reflection at its front, absorbs 1.2. With only the radiative loss of a perfect absorber with that gap, a film's efficiency would be 3.1%. That is as uncertain as the absorption near the edge.", "The shift exceeds the gap that it corrects, so the strength of the absorption near the edge is uncertain. Where that absorption is strong, the index is uncertain too, even at long wavelengths. In a magnet one shift for all transitions is crude, and those within an ion's own shell, which colour many such crystals, are missing. With Am, spin–orbit coupling could lower the edge by anything from almost nothing to about 1.2 eV, and no value from this spectrum is corrected for that. If p, d or f levels of Am and Sb form a band edge, spin–orbit coupling mixes them, which can brighten a weak or forbidden transition, though not one that parity forbids, and can shrink the spread between polarisations. r²SCAN misplaces the f levels of Am, so the transitions from or to them are unreliable.", "The remaining notes are on the crystal's structure and ground state.", "The magnetic order is undecided, since the lowest states are too close to rank with confidence.", "The gap depends on the order: in r²SCAN and on the same k-points, another state, with opposed spins and no net moment, has a gap that is 0.07 eV wider."]}, "run_times": {"this_property": ["HSE06 single point with band energies, 2 runs (26 atoms, 32 k-points, bands at 1 k-point, spin-polarised): 5.9 to 23 min each on 16 vCPUs (Intel Xeon).", "PBEsol+U single point, 2 runs (26 atoms, 12 k-points, spin-polarised): 57 to 77 s each on 4 vCPUs (Intel Xeon).", "PBEsol+U search for the lowest filling of the orbitals (26 atoms, 12 k-points, spin-polarised, light settings): 7.0 min on 4 vCPUs (Intel Xeon).", "r²SCAN single point with independent-particle optics, 2 runs (26 atoms, 144 k-points, spin-polarised): 84 s (1 k-point for the optics, 57 empty bands) and 17 min (99 empty bands, k·p interpolation between the k-points) on 16 vCPUs (Intel Xeon).", "Together these used 13 vCPU-hours."]}}